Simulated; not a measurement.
{"formula": "BaInSe2", "space_group": "P2_1/c", "property": "electric field gradients and quadrupole couplings", "method": {"name": "r²SCAN+rVV10", "program": "dft", "known_error": "In our tests on 74 crystals, 83 quadrupole couplings of various elements lay typically 10% from the measured ones, and within 25% four times in five, though small ones can be far off."}, "notes": ["The gradients are for atoms at rest. Vzz is the tensor's principal value of largest size. A coupling is the size of eQVzz/h, for the isotope's tabulated quadrupole moment Q (Stone, IAEA, INDC(NDS)-0833, 2021). A site's number counts its element's sites in the structure's order.", "Spin–orbit coupling is left out, which can move the gradients at and beside In. In our tests it moved some heavy elements' by next to nothing, and Bi's in Bi₂Se₃ by over half."], "caution": "Some of these results are doubtful; see the notes after them.", "values": {"sites": {"Ba": {"Vzz_1e21_V_per_m2": 3.69, "asymmetry": 0.73, "isotope": "137Ba", "quadrupole_coupling_size_MHz": 21.1, "highest_NQR_line_MHz": 11.4}, "In": {"Vzz_1e21_V_per_m2": -7.17, "asymmetry": 0.57, "Vzz_axis": "at 16° to its shortest bond (to Se)", "isotope": "115In", "quadrupole_coupling_size_MHz": 134, "highest_NQR_line_MHz": 21.7}, "Se1": {"Vzz_1e21_V_per_m2": -14.5, "asymmetry": 0.79}, "Se2": {"Vzz_1e21_V_per_m2": 31.6, "asymmetry": 0.03}}}, "structure": {"cell": {"a": 7.921, "b": 9.167, "c": 7.891, "beta": 110.49}, "sites": [["Ba", "4e", 0.2391, 0.1242, 0.5011], ["In", "4e", 0.2966, 0.6712, 0.606], ["Se", "4e", 0.0644, 0.6865, 0.8086], ["Se", "4e", 0.4692, 0.104, 0.2301]], "relaxed_in": "r²SCAN+rVV10", "starting_structure": "a calculated one from the Alexandria database"}, "ground_state": {"method": "r²SCAN+rVV10", "program": "dft", "energy_above_hull_meV_per_atom": 149, "magnetic_order": "none"}, "notes_on_the_results": {"notes": ["By Löwdin's projections, In's p orbital along the axis of Vzz holds 0.52 electrons, and the two across it 0.44 each on average. These counts move charge from anions to cations, so they compare only between sites with like neighbours, and to about 0.03 electron. In our tests an imbalance of under 0.2 electron followed the gradient poorly.", "At Ba, Se1 and Se2, a coarser mesh of k-points may change the gradient by up to a quarter, or by 0.04 × 10²¹ V/m² where it is small."]}, "run_times": {"this_property": ["r²SCAN+rVV10 single point with electric field gradients, 2 runs (16 atoms): 24 s (384 k-points) and 52 s (180 k-points) on 16 vCPUs.", "r²SCAN+rVV10 single point (16 atoms, 180 k-points): 68 s on 16 vCPUs (Intel Xeon).", "Together these used 38 vCPU-minutes."]}}